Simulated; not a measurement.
{"title": "Electromigration barriers: the Al adatom on NiAl(211)", "crystal": {"formula": "NiAl", "structure": "CsCl type", "space group": "Pm-3m (221)", "r²SCAN conventional cell's edges in Å, and its angles": [2.864, 2.864, 2.864, 90.0, 90.0, 90.0]}, "face": "An ideal cut, bare and relaxed, with no search for a reconstruction or segregation. It has Al and Ni outermost.", "method": "Plane-wave PAW DFT, in a periodic slab of 96 atoms, 8.1 Å thick, with its lowest layers held, about 15 Å of vacuum and a dipole correction, at the perfect crystal's lattice at 0 K, with no spin–orbit coupling or zero-point energy. The learned potential PET-MAD proposed the starting structures, and gives none of the values. Structures and vibrations are r²SCAN's, without spin, with 0.25 eV of Gaussian smearing and k-points about 0.26 Å⁻¹ apart. Energies are single points on an interpolated mesh that is twice as fine, extrapolated from 0.15 eV of smearing to none, each with a search for lower electronic and magnetic states at 0.32 Å⁻¹. PBEsol and RPBE take those structures, scaled to their own volumes of the crystal. The smooth cutoff's middle is 480 eV in r²SCAN and 360 eV in the others.", "lab_check": "This method missed its lab check. The main method differed from 11 measured barriers of a metal's own adatom, on faces of Al, Cu, Ir, Rh and W, by 22% on average (9 too high), and gave no value for 1 more. Our limit for passing is 20%. Vacancies, formation energies and compounds' faces are unchecked.", "our_tests": "In r²SCAN, on pure metals, larger slabs moved 47 defects' easiest barriers on average by 5% of their mean size (0.29 eV at most, and 8 by over 10%), their formation energies by 10% (0.22 eV, and 22), and 39 activation energies by 4% (0.28 eV, and 7). Denser k-points moved barriers and activation energies by under 1% on average, and δD's prefactor by up to twofold. Compounds' faces weren't tested so. A search can miss a lower form or route. ", "about": "As this defect travels it carries 1 Al atom with it. A migration barrier is the highest saddle of the lowest route found on which the defect advances without end, over the lowest form that has the same atoms, which needn't lie on that route. How much it carries depends on its number too, so the activation energy adds its formation energy, with atoms taken from or given to the bulk. That is an effective energy at 300 °C, with the chemical potentials that the bulk's single defects set at the exact composition. δD is its number per area in equilibrium, with its vibrations' entropy, times its diffusion coefficient and an atom's volume, on a terrace with no steps or thermal expansion. Neither δD nor the activation energy is given where it forms for under 0.15 eV in this slab, since a face with so cheap a defect wouldn't stay as it was cut. Rates are from classical harmonic transition-state theory, with the forms in equilibrium with each other, and are poor for barriers under about 0.15 eV. All methods use r²SCAN's vibrations of all the free atoms, in which any mode under 0.7 THz counts as that, but for a saddle's unstable one. Diffusion is that of a walk on the listed hops. A hop with no prefactor of its own takes that of r²SCAN's limiting one, and a form with no vibrations of its own takes the entropy of r²SCAN's lowest. The walk's count of parallel paths can be threefold off. The temperatures stand for a working chip, an accelerated test and the hottest step in making its wiring, at zero pressure. The current's force isn't calculated here. Lengths are in Å, volumes in Å³, charges in e and moments in μB. Bader charges are rough, and are left out where the program found their basins unstable.", "search": {"about": "The potential tried the extra atom's hops, alone and in exchange with a neighbour. The defect could have at most two further misplaced atoms or empty sites, within about 5 Å, and no deeper than 1.6 Å. That width left out its displaced neighbours. It sought no saddle over 7 eV. r²SCAN screened the likely hops by single points, and refined the lowest routes by climbing-image elastic bands.", "on the potential": {"forms": 5, "elastic bands": 17}, "in r²SCAN": {"single points": 8, "relaxations": 1, "elastic bands": 3}}, "supercell": [[12.1499, 0.0, 0.0], [0.0, 9.9204, 0.0], [0.0, 0.0, 23.0]], "top layers of the clean face, in r²SCAN": {"Al": {"mean Bader charge": 1.58}, "Ni": {"mean Bader charge": -1.74}}, "forms, with energies over each method's lowest": [{"form": 1, "energy, eV": {"r²SCAN": 0.0, "PBEsol": 0.0, "RPBE": 0.0}, "in r²SCAN": {"parts": [{"part": "Al adatom", "height over the top": 1.07, "straight beneath": "Al, 6.8 down", "neighbours": {"Ni": "2 at 2.36, 1 at 2.48", "Al": "1 at 2.67, 2 at 2.92"}, "Bader charge": 1.13}], "structure": {"elements, in order": "Al18Ni18Al31Ni30", "positions": [[2.025, 0.8267, 6.5], [0.0, 2.4801, 7.6691], [2.025, 4.1335, 8.8383], [2.025, 5.7869, 6.5], [0.0, 7.4403, 7.6691], [2.025, 9.0937, 8.8383], [6.075, 0.8267, 6.5], [4.05, 2.4801, 7.6691], [6.075, 4.1335, 8.8383], [6.075, 5.7869, 6.5], [4.05, 7.4403, 7.6691], [6.075, 9.0937, 8.8383], [10.1249, 0.8267, 6.5], [8.0999, 2.4801, 7.6691], [10.1249, 4.1335, 8.8383], [10.1249, 5.7869, 6.5], [8.0999, 7.4403, 7.6691], [10.1249, 9.0937, 8.8383], [2.025, 3.3068, 6.5], [0.0, 0.0, 7.6691], [2.025, 1.6534, 8.8382], [2.025, 8.267, 6.5], [0.0, 4.9602, 7.6691], [2.025, 6.6136, 8.8382], [6.075, 3.3068, 6.5], [4.05, 0.0, 7.6691], [6.075, 1.6534, 8.8382], [6.075, 8.267, 6.5], [4.05, 4.9602, 7.6691], [6.075, 6.6136, 8.8382], [10.1249, 3.3068, 6.5], [8.0999, 0.0, 7.6691], [10.1249, 1.6534, 8.8382], [10.1249, 8.267, 6.5], [8.0999, 4.9602, 7.6691], [10.1249, 6.6136, 8.8382], [-0.0029, 0.802, 9.9888], [2.025, 2.4739, 11.1518], [-0.0059, 4.1218, 12.2906], [2.025, 0.839, 13.6317], [-0.0027, 2.4707, 14.6696], [-0.0033, 5.7669, 9.9834], [2.025, 7.4506, 11.1744], [-0.0031, 9.0758, 12.2927], [2.0249, 5.8317, 13.4908], [0.039, 7.3879, 14.6584], [4.0529, 0.8019, 9.9888], [6.0768, 2.4878, 11.1897], [4.056, 4.1217, 12.2906], [6.067, 0.8331, 13.6428], [4.0527, 2.4706, 14.6693], [4.0533, 5.7668, 9.9834], [6.0804, 7.4527, 11.1931], [4.0531, 9.0758, 12.2926], [6.0671, 5.79, 13.6315], [4.011, 7.3878, 14.6584], [8.1, 0.7995, 9.9858], [10.1232, 2.4879, 11.1897], [8.1, 4.11, 12.2762], [10.133, 0.8331, 13.6426], [8.1, 2.4667, 14.6117], [8.0999, 5.7625, 9.9795], [10.1195, 7.4528, 11.193], [8.1, 9.0677, 12.2949], [10.1328, 5.7901, 13.6313], [8.1, 7.4142, 14.6118], [2.0249, 4.3103, 15.6835], [-0.0074, 3.2752, 9.9914], [2.025, 0.0223, 11.1947], [0.0005, 1.6479, 12.3325], [2.025, 3.3073, 13.416], [0.0109, 9.8408, 14.4808], [-0.0067, 8.2364, 9.9912], [2.025, 4.975, 11.1455], [-0.0176, 6.6025, 12.3196], [2.025, 8.3084, 13.4985], [0.0492, 4.8927, 14.5222], [4.0574, 3.2752, 9.9913], [6.0764, 0.0275, 11.2015], [4.0496, 1.6478, 12.3323], [6.07, 3.3369, 13.5117], [4.0391, 9.8406, 14.4808], [4.0567, 8.2362, 9.9913], [6.0796, 4.9887, 11.1815], [4.0676, 6.6023, 12.3195], [6.0619, 8.2873, 13.5388], [4.0006, 4.8927, 14.5221], [8.0999, 3.2693, 9.9811], [10.1236, 0.0275, 11.2015], [8.1, 1.632, 12.3134], [10.13, 3.337, 13.5117], [8.1001, 9.849, 14.4705], [8.0999, 8.2342, 9.991], [10.1203, 4.9888, 11.1815], [8.0999, 6.5898, 12.3085], [10.138, 8.2874, 13.5388], [8.1001, 4.8903, 14.4533]]}}}], "hops, with energies likewise": [{"hop": 1, "from form": 1, "to form": 1, "moves": ["Al goes 4.96 Å"], "saddle, eV": {"r²SCAN": 0.91, "PBEsol": 0.94, "RPBE": 0.73}, "r²SCAN Vineyard prefactor from form 1, THz": 3.0}, {"hop": 2, "from form": 1, "to form": 1, "moves": ["Al goes 4.05 Å"], "saddle, eV": {"r²SCAN": 1.35, "PBEsol": 1.34, "RPBE": 1.11}, "r²SCAN Vineyard prefactor from form 1, THz": 17.0}], "directions": {"along [01-1]": {"the hops in one period of r²SCAN's route, each in some orientation and sense": [2], "limiting hop": {"r²SCAN": 2, "PBEsol": 2, "RPBE": 2}, "migration barrier, eV": {"r²SCAN": 1.35, "PBEsol": 1.34, "RPBE": 1.11, "spread": "0.24 eV, or 19% of their mean size"}, "activation energy, with its formation, eV": {"r²SCAN": 1.61, "PBEsol": 1.56, "RPBE": 1.45, "spread": "0.15 eV, or 10% of their mean size"}, "rates": {"r²SCAN unstable mode, i THz": 1.3, "r²SCAN Vineyard prefactor from form 1, in the fixed cell, THz": 17.0, "log10 of the passages over one such saddle each way, per second, over the number of defects in the lowest form": {"100 °C": {"r²SCAN": -5.0, "PBEsol": -4.9, "RPBE": -1.8, "spread": 3.2}, "300 °C": {"r²SCAN": 1.3, "PBEsol": 1.4, "RPBE": 3.4, "spread": 2.1}, "400 °C": {"r²SCAN": 3.1, "PBEsol": 3.2, "RPBE": 4.9, "spread": 1.8}}}, "log10 of the defect's own diffusion coefficient at 300 °C, in cm²/s": {"r²SCAN": -13.4, "PBEsol": -13.4, "RPBE": -11.3}, "log10 of δD, in cm³/s": {"100 °C": {"r²SCAN": -30.7, "PBEsol": -30.1, "RPBE": -28.7, "spread": 2.0}, "300 °C": {"r²SCAN": -23.2, "PBEsol": -22.8, "RPBE": -21.8, "spread": 1.4}, "400 °C": {"r²SCAN": -21.1, "PBEsol": -20.7, "RPBE": -19.9, "spread": 1.2}}, "limiting saddle, in r²SCAN": {"moving atoms": [{"element": "Al", "off the straight line": 1.02, "neighbours": {"Ni": "1 at 2.21", "Al": "1 at 2.95, 1 at 3.43"}, "Bader charge": 0.72}], "structure": {"elements, in order": "Al18Ni18Al31Ni30", "positions": [[2.025, 0.8267, 6.5], [0.0, 2.4801, 7.6691], [2.025, 4.1335, 8.8383], [2.025, 5.7869, 6.5], [0.0, 7.4403, 7.6691], [2.025, 9.0937, 8.8383], [6.075, 0.8267, 6.5], [4.05, 2.4801, 7.6691], [6.075, 4.1335, 8.8383], [6.075, 5.7869, 6.5], [4.05, 7.4403, 7.6691], [6.075, 9.0937, 8.8383], [10.1249, 0.8267, 6.5], [8.0999, 2.4801, 7.6691], [10.1249, 4.1335, 8.8383], [10.1249, 5.7869, 6.5], [8.0999, 7.4403, 7.6691], [10.1249, 9.0937, 8.8383], [2.025, 3.3068, 6.5], [0.0, 0.0, 7.6691], [2.025, 1.6534, 8.8382], [2.025, 8.267, 6.5], [0.0, 4.9602, 7.6691], [2.025, 6.6136, 8.8382], [6.075, 3.3068, 6.5], [4.05, 0.0, 7.6691], [6.075, 1.6534, 8.8382], [6.075, 8.267, 6.5], [4.05, 4.9602, 7.6691], [6.075, 6.6136, 8.8382], [10.1249, 3.3068, 6.5], [8.0999, 0.0, 7.6691], [10.1249, 1.6534, 8.8382], [10.1249, 8.267, 6.5], [8.0999, 4.9602, 7.6691], [10.1249, 6.6136, 8.8382], [0.0005, 0.8015, 9.9813], [2.0258, 2.4938, 11.1862], [0.0008, 4.1192, 12.2772], [2.0299, 0.8478, 13.6285], [0.0011, 2.471, 14.6087], [0.0004, 5.7619, 9.9791], [2.0238, 7.457, 11.187], [0.0006, 9.078, 12.2815], [2.0134, 5.8101, 13.6157], [0.0048, 7.4277, 14.6115], [4.05, 0.8013, 9.9851], [6.0741, 2.4938, 11.1862], [4.0499, 4.105, 12.2635], [6.0699, 0.8477, 13.6285], [4.0499, 2.4684, 14.6387], [4.0499, 5.7621, 9.9763], [6.076, 7.457, 11.187], [4.0499, 9.075, 12.2886], [6.0863, 5.81, 13.6156], [4.0499, 7.3964, 14.645], [8.0994, 0.8016, 9.9813], [10.1249, 2.4936, 11.1885], [8.099, 4.1193, 12.2772], [10.1249, 0.843, 13.6223], [8.0987, 2.471, 14.6087], [8.0995, 5.7619, 9.9791], [10.1249, 7.4567, 11.1853], [8.0993, 9.0781, 12.2815], [10.1248, 5.8075, 13.6157], [8.095, 7.4277, 14.6115], [4.0497, 4.6212, 16.656], [-0.0012, 3.2714, 9.9867], [2.0246, 0.0327, 11.1947], [0.002, 1.6406, 12.3052], [2.0262, 3.3555, 13.5036], [0.0031, 9.8608, 14.4594], [-0.0001, 8.2344, 9.9863], [2.0271, 4.9961, 11.1857], [-0.0047, 6.6029, 12.3009], [2.0331, 8.3045, 13.5198], [-0.0107, 4.9004, 14.4591], [4.05, 3.2675, 9.9776], [6.0753, 0.0327, 11.1947], [4.0499, 1.6394, 12.3231], [6.0736, 3.3554, 13.5035], [4.0499, 9.8457, 14.4759], [4.0499, 8.2331, 9.9883], [6.0727, 4.996, 11.1857], [4.0499, 6.6052, 12.2902], [6.0668, 8.3045, 13.5198], [4.0498, 4.9239, 14.4673], [8.101, 3.2714, 9.9867], [10.1249, 0.0303, 11.1864], [8.0978, 1.6406, 12.3052], [10.1249, 3.3451, 13.5175], [8.0968, 9.8608, 14.4595], [8.0999, 8.2344, 9.9863], [10.1249, 4.9929, 11.1876], [8.1045, 6.603, 12.3009], [10.1249, 8.3062, 13.5209], [8.1104, 4.9004, 14.4591]]}}}, "across [01-1]": {"the hops in one period of r²SCAN's route, each in some orientation and sense": [1], "limiting hop": {"r²SCAN": 1, "PBEsol": 1, "RPBE": 1}, "migration barrier, eV": {"r²SCAN": 0.91, "PBEsol": 0.94, "RPBE": 0.73, "spread": "0.21 eV, or 25% of their mean size"}, "activation energy, with its formation, eV": {"r²SCAN": 1.17, "PBEsol": 1.16, "RPBE": 1.07, "spread": "0.10 eV, or 9% of their mean size"}, "rates": {"r²SCAN unstable mode, i THz": 2.7, "r²SCAN Vineyard prefactor from form 1, in the fixed cell, THz": 3.0, "log10 of the passages over one such saddle each way, per second, over the number of defects in the lowest form": {"100 °C": {"r²SCAN": 0.1, "PBEsol": -0.2, "RPBE": 2.7, "spread": 2.9}, "300 °C": {"r²SCAN": 4.4, "PBEsol": 4.2, "RPBE": 6.1, "spread": 1.9}, "400 °C": {"r²SCAN": 5.6, "PBEsol": 5.4, "RPBE": 7.1, "spread": 1.7}}}, "log10 of the defect's own diffusion coefficient at 300 °C, in cm²/s": {"r²SCAN": -10.2, "PBEsol": -10.4, "RPBE": -8.5}, "log10 of δD, in cm³/s": {"100 °C": {"r²SCAN": -25.4, "PBEsol": -25.2, "RPBE": -24.0, "spread": 1.4}, "300 °C": {"r²SCAN": -19.9, "PBEsol": -19.8, "RPBE": -19.0, "spread": 0.9}, "400 °C": {"r²SCAN": -18.4, "PBEsol": -18.3, "RPBE": -17.6, "spread": 0.8}}, "limiting saddle, in r²SCAN": {"moving atoms": [{"element": "Al", "off the straight line": 0.24, "neighbours": {"Al": "2 at 2.51, 1 at 2.84", "Ni": "1 at 2.59"}, "Bader charge": -0.11}], "structure": {"elements, in order": "Al18Ni18Al31Ni30", "positions": [[2.025, 0.8267, 6.5], [0.0, 2.4801, 7.6691], [2.025, 4.1335, 8.8383], [2.025, 5.7869, 6.5], [0.0, 7.4403, 7.6691], [2.025, 9.0937, 8.8383], [6.075, 0.8267, 6.5], [4.05, 2.4801, 7.6691], [6.075, 4.1335, 8.8383], [6.075, 5.7869, 6.5], [4.05, 7.4403, 7.6691], [6.075, 9.0937, 8.8383], [10.1249, 0.8267, 6.5], [8.0999, 2.4801, 7.6691], [10.1249, 4.1335, 8.8383], [10.1249, 5.7869, 6.5], [8.0999, 7.4403, 7.6691], [10.1249, 9.0937, 8.8383], [2.025, 3.3068, 6.5], [0.0, 0.0, 7.6691], [2.025, 1.6534, 8.8382], [2.025, 8.267, 6.5], [0.0, 4.9602, 7.6691], [2.025, 6.6136, 8.8382], [6.075, 3.3068, 6.5], [4.05, 0.0, 7.6691], [6.075, 1.6534, 8.8382], [6.075, 8.267, 6.5], [4.05, 4.9602, 7.6691], [6.075, 6.6136, 8.8382], [10.1249, 3.3068, 6.5], [8.0999, 0.0, 7.6691], [10.1249, 1.6534, 8.8382], [10.1249, 8.267, 6.5], [8.0999, 4.9602, 7.6691], [10.1249, 6.6136, 8.8382], [-0.002, 0.8051, 9.9876], [2.025, 2.4932, 11.1799], [0.0003, 4.1238, 12.2996], [2.025, 0.8579, 13.5426], [-0.1564, 2.467, 14.6708], [0.0009, 5.7637, 9.9834], [2.025, 7.4563, 11.1872], [-0.0018, 9.0931, 12.2961], [2.025, 5.8173, 13.6001], [0.0108, 7.4374, 14.6257], [4.052, 0.805, 9.9876], [6.0814, 2.4883, 11.1771], [4.0497, 4.1237, 12.2996], [6.0752, 0.817, 13.6072], [4.2063, 2.4669, 14.6708], [4.0491, 5.7636, 9.9834], [6.0735, 7.4513, 11.1908], [4.0518, 9.093, 12.2961], [6.0631, 5.7958, 13.6311], [4.0391, 7.4373, 14.6257], [8.1, 0.7983, 9.9742], [10.1185, 2.4884, 11.1772], [8.0999, 4.1133, 12.262], [10.1247, 0.8171, 13.6072], [8.0999, 2.4517, 14.5934], [8.0999, 5.7583, 9.9792], [10.1264, 7.4513, 11.1908], [8.0999, 9.0687, 12.2806], [10.1368, 5.7958, 13.631], [8.1, 7.4156, 14.6041], [2.025, 2.4185, 15.9198], [-0.0048, 3.2705, 10.0017], [2.025, 0.0289, 11.1678], [-0.0107, 1.6631, 12.3278], [2.0249, 3.3585, 13.5032], [0.0404, 9.8711, 14.4886], [-0.0025, 8.2396, 9.9942], [2.025, 4.9864, 11.1927], [-0.0029, 6.6112, 12.3158], [2.025, 8.3087, 13.5114], [0.0212, 4.9103, 14.4845], [4.0548, 3.2704, 10.0016], [6.0831, 0.0232, 11.1826], [4.0607, 1.6631, 12.3277], [6.0989, 3.3443, 13.4907], [4.0096, 9.871, 14.4886], [4.0525, 8.2396, 9.9943], [6.0708, 4.9891, 11.1942], [4.0529, 6.6111, 12.3158], [6.0728, 8.2927, 13.5269], [4.0287, 4.9103, 14.4844], [8.1, 3.269, 9.9706], [10.1169, 0.0233, 11.1827], [8.1, 1.6287, 12.2933], [10.101, 3.3443, 13.4907], [8.1, 9.8421, 14.4587], [8.0999, 8.2287, 9.9889], [10.129, 4.9891, 11.1942], [8.0999, 6.5908, 12.3021], [10.1272, 8.2927, 13.5268], [8.1, 4.8944, 14.445]]}}}}, "for reference, copper's adatom on (111), calculated alike": {"migration barrier, eV": {"r²SCAN": 0.05, "PBEsol": 0.05, "RPBE": 0.05}, "activation energy, with its formation, eV": {"r²SCAN": 0.94, "PBEsol": 0.99, "RPBE": 0.75}}, "run_times": ["r²SCAN relaxation of the crystal, and its stresses in each functional, in the DFT code (2 atoms): 17 s on 16 vCPUs (AMD EPYC).", "r²SCAN relaxation of the clean face in the DFT code (16 atoms): 13 s on 16 vCPUs (AMD EPYC).", "r²SCAN relaxation, 2 runs (96 to 97 atoms): 55 to 76 s each on 16 vCPUs (Intel Xeon).", "r²SCAN single point, with a search for lower electronic states, in the DFT code, 4 runs (96 to 97 atoms): 454 to 1,838 s each on 16 vCPUs (AMD EPYC, Intel Xeon).", "PBEsol single point, with a search for lower electronic states, in the DFT code, 4 runs (96 to 97 atoms): 212 to 421 s each on 16 vCPUs (AMD EPYC, Intel Xeon).", "RPBE single point, with a search for lower electronic states, in the DFT code, 4 runs (96 to 97 atoms): 160 to 595 s each on 16 vCPUs (Intel Xeon).", "r²SCAN vibrations in the DFT code (96 atoms): 1,960 s on 16 vCPUs (Intel Xeon).", "search for forms and paths on a learned potential (97 atoms): 344 s on 16 vCPUs (AMD EPYC).", "r²SCAN single points on proposed structures in the DFT code, 2 runs (97 atoms): 151 to 595 s each on 16 vCPUs (Intel Xeon).", "r²SCAN climbing-image elastic band in the DFT code, 3 runs (97 atoms): 577 to 1,331 s each on 16 vCPUs (AMD EPYC, Intel Xeon).", "r²SCAN vibrations, for some of the atoms, in the DFT code, 9 runs (97 atoms): 97 to 124 s each on one H100."]}